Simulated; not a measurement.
{"step": "CH2OH* → CH2* + OH*", "face": "C54-TiSi₂(131)", "about": "Part of a network of reactions for the thermal atomic layer deposition of TiSi2 on itself. The slab was cut from the crystal at rev-vdW-DF2's lattice (a = 4.805, b = 8.267, c = 8.541 Å), and is 7.5 Å thick, with its lowest 50% of atoms held and Si and Ti outermost. In rev-vdW-DF2 its surface energy is 10% above that of the lowest face that was tried, (111), at chemical potentials midway between those of the film's equilibria with its two neighbouring solids. In rev-vdW-DF2's tests of this slab with Cl, CO and an adatom, a finer k-mesh than the energies' moved an energy of adsorption by up to 0.01 eV (0.8%), a wider cell (where the site was the same) by 0.008 eV (0.5%), and more held layers by 0.01 eV (0.7%), where the percentages are of those energies' mean size. By rev-vdW-DF2's static energies this ending would take up more Si even at the film's Si-poor limit, so a lone fragment here binds to a face that would probably be partly covered. The film is taken to be this form of the crystal, though it may grow in another, or be amorphous.", "method": "Plane-wave PAW DFT in our DFT code. rev-vdW-DF2 made the structures and vibrations, from starts that learned potentials proposed, and r²SCAN+rVV10, optB88-vdW and RPBE are single points on those structures. optB88-vdW is close kin to rev-vdW-DF2, so their agreement shows little, and RPBE has no dispersion, so it binds large fragments too weakly. A star marks what is adsorbed. Each fragment is alone in its cell on a clean face, where a film that grows is crowded and rough. Energies are electronic, with no zero-point energy unless they say so. The slab is Ti24Si48, with its lowest 36 atoms held, in a cell of 1.11 nm² by 22.5 Å, with a dipole correction. Its k-mesh is 2×2 shifted for structures and 3×3 shifted for energies, which are extrapolated from a Gaussian smearing of 0.2 eV. Each energy had a search for lower electronic states. rev-vdW-DF2's also tested for a magnet, and the other methods have spin only where it found one. Wavenumbers are with the slab held still, so by the reduced mass the stretch of a bond to one of its atoms is too low, by up to about half where that atom is much the lighter. Reactants and products are each at their lowest found, and apart, from runs that aren't among those timed here. Atoms count as bonded within 1.22 times the sum of their covalent radii plus 0.1 Å, and hollows of different stacking aren't told apart.", "search": "The learned potential PET-MAD began 18 scans and 40 guesses with the bonds half made, and refined the lowest, which it also tried at 24 other places. Another learned potential climbed from 32 copies of the lowest tops. DFT tried 3 of the lowest paths, and a lower one may exist. Moves between sites and conformers are taken to be faster than the step. One calculator jumped between all these structures, which is the likely cause of any warning on its trajectory's energy.", "known_errors": ["Against 15 barriers of small molecules on Ru, Rh, Ir and NiAl, derived from measurements (three are those of functionals that match molecular beams, one of them RPBE), the mean absolute error was 0.41 eV (46% of the mean size) in rev-vdW-DF2, 0.50 (55%) in r²SCAN+rVV10, 0.35 (39%) in optB88-vdW and 0.16 (18%) in RPBE. On average rev-vdW-DF2 put the 7 from the gas 0.56 eV (77%) too low, the 5 splittings on the surface 0.29 eV (31%) too low and the 3 recombinations 0.28 eV (22%) too high. In rev-vdW-DF2, 29 differences between them of over 0.2 eV (0.87 on average) were 58% off, and 86% had the right sign. So rev-vdW-DF2 missed our pass mark (0.2 eV and 25%, with differences under 50% off and 85% right in sign). RPBE met it. Trends between faces are barely tested. No measured case had a halogen, a precursor or a large ligand, or was on Mo or a silicide.", "A random 162 steps were searched again on PET-MAD alone, about three times as hard and from another seed. In rev-vdW-DF2 its top was over 0.1 eV lower (about 14% of a typical barrier) in 24, and that much higher in 11. Only 10 of the lower ones were converged saddles that lead to the products, and those were at most 0.5 eV lower.", "As a test of the program alone, VASP made r²SCAN+rVV10 single points on the same structures for 1099 steps of smaller fragments without spin. Its barriers differed from our DFT code's by a mean 0.004 eV (0.6% of their mean size), and by at most 0.03."], "outcome": "The top is a saddle that was converged on DFT's forces, with a negative curvature along its mode. DFT relaxations from its two sides gave the structures before and after it. Those could stop at 0.05 eV/Å, so either may be a shelf and no true minimum.", "top_above_the_reactants_eV": {"rev-vdW-DF2": 0.43, "r²SCAN+rVV10": 0.49, "optB88-vdW": 0.4, "RPBE": 0.42, "range": "0.09 eV, 21% of their mean size (0.09 eV without RPBE)"}, "reaction_energy_eV": {"rev-vdW-DF2": -1.59, "r²SCAN+rVV10": -1.63, "optB88-vdW": -1.61, "RPBE": -1.52, "range": "0.11 eV, 7% of their mean size (0.04 eV without RPBE)", "signs": "agree"}, "rates": {"about": "By transition-state theory, at kT/h over the highest in free energy of the top and the two sides, with no tunnelling, diffusion or count of equivalent paths. Where two fragments meet, a constant is per site, and is to be multiplied by both coverages. The adsorbate's atoms vibrate harmonically on a rigid slab, with imaginary modes and those under 50 cm⁻¹ raised to that, which understates the entropy of what is loosely bound.", "°C": [200, 300, 400], "forward": {"rev-vdW-DF2_zero_point_change_to_the_top_eV": -0.08, "rev-vdW-DF2_prefactor_over_the_top_at_300_°C_per_s": "6.5e+12", "log10_rate_constant_per_s": {"rev-vdW-DF2": [9.1, 9.8, 10.3], "r²SCAN+rVV10": [8.4, 9.2, 9.8], "optB88-vdW": [9.4, 10.0, 10.5], "RPBE": [9.2, 9.8, 10.3], "range": [1.0, 0.8, 0.7], "range_without_RPBE": [1.0, 0.8, 0.7]}}, "backward": {"rev-vdW-DF2_zero_point_change_to_the_top_eV": 0.08, "rev-vdW-DF2_prefactor_over_the_top_at_300_°C_per_s": "1.6e+12", "log10_rate_constant_per_s": {"rev-vdW-DF2": [-10.0, -6.2, -3.5], "r²SCAN+rVV10": [-11.2, -7.2, -4.3], "optB88-vdW": [-9.9, -6.1, -3.4], "RPBE": [-9.3, -5.6, -3.0], "range": [1.9, 1.6, 1.3], "range_without_RPBE": [1.3, 1.1, 0.9]}}}, "in_rev-vdW-DF2": {"apart": {"CH2OH*": "C to 1 Si; O to 1 Ti", "CH2*": "C to 1 Si and 2 Ti; H to 1 Ti", "OH*": "O to 1 Ti"}, "along_the_path": {"before": {"eV_against_the_top_on_the_structures_mesh": -0.42, "parting_C1–O4_Å": 1.49, "bonded": "C to 1 Si; O to 1 Ti"}, "top": {"eV_against_the_top_on_the_structures_mesh": 0.0, "parting_C1–O4_Å": 1.86, "bonded": "C to 1 Si and 1 Ti; O to 1 Ti"}, "after": {"eV_against_the_top_on_the_structures_mesh": -1.02, "parting_C1–O4_Å": 2.78, "bonded": "C to 1 Si and 1 Ti; O to 1 Ti"}}, "at_the_top": {"bonds_to_the_slab_Å": {"C1–Si(s)": [1.9], "C1–Ti(s)": [2.65], "O4–Ti(s)": [1.97]}, "own_bonds_Å": {"C1–H2": 1.09, "C1–H3": 1.09, "O4–H5": 0.98}, "bader_charge_e": -0.91, "bader_charges_e": {"C1": -0.58, "H2": 0.05, "H3": 0.07, "O4": -1.02, "H5": 0.56}, "work_function_eV": {"clean": 4.38, "with_it": 4.1}, "d_band_centre_of_the_bonded_atoms_when_clean_eV": 0.95, "largest_move_of_a_slab_atom_Å": 0.13, "wavenumbers_cm-1": "408i 98 146 176 419 452 502 654 773 970 1049 1314 2998 3099 3642", "structure_Å": "C1 0.00 0.00 1.76; H2 -0.56 -0.79 2.26; H3 0.23 0.86 2.40; O4 1.69 -0.73 2.00; H5 1.54 -1.63 2.36; Si(s) -0.62 0.51 0.04; Ti(s) 1.93 -0.61 0.06"}}, "run_times": ["a search for a fragment's poses with the learned potential PET-MAD (77 atoms): 266 s on 16 vCPUs (Intel Xeon).", "a search for a step's saddles with the learned potential PET-MAD (77 atoms): 551 s on 16 vCPUs (Intel Xeon).", "rev-vdW-DF2 search for a saddle and its ends in our DFT code, with the learned potential PET-MAD choosing the steps (77 atoms): 573 s on 16 vCPUs (Intel Xeon).", "rev-vdW-DF2 relaxation of a slab in our DFT code (72 atoms): 31 s on 16 vCPUs (AMD EPYC).", "rev-vdW-DF2 single point on a slab in our DFT code, with a search for lower electronic states, 3 runs (72 to 77 atoms): 17 to 584 s each on 16 vCPUs (AMD EPYC, Intel Xeon).", "r²SCAN+rVV10 single point on a slab in our DFT code, with a search for lower electronic states, 2 runs (72 to 77 atoms): 97 to 327 s each on 16 vCPUs (AMD EPYC, Intel Xeon).", "optB88-vdW single point on a slab in our DFT code, with a search for lower electronic states, 2 runs (72 to 77 atoms): 41 to 105 s each on 16 vCPUs (AMD EPYC, Intel Xeon).", "RPBE single point on a slab in our DFT code, with a search for lower electronic states, 2 runs (72 to 77 atoms): 38 to 46 s each on 16 vCPUs (Intel Xeon).", "searches for saddles and their ends with a learned potential, and not DFT (77 atoms): 17 s on one shared H100.", "rev-vdW-DF2 force constants of an adsorbate by finite differences in our DFT code (77 atoms): 370 s on 16 vCPUs (AMD EPYC)."]}